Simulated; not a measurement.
{"material": "amorphous Bi₅₇La₄₃ oxide", "family": "optical oxide films and glasses", "design": {"base": "Bi", "second": "La", "second_percent": 43, "third": null, "third_percent": 0, "fourth": null, "fourth_percent": 0}, "nominal_atomic_percent": {"Bi": 22.8, "La": 17.2, "O": 60.0}, "method": "One cell of this glass, which learned potentials quenched from the melt and DFT then relaxed. One cell's values scatter about the glass's. Springs kept the hot anions from pairing. So fast a quench leaves more disorder than a real glass has, and the composition may really crystallise or unmix. VASP then calculated the cells in r²SCAN+rVV10 at one k-point, without spin. A cell counts as relaxed if no force is over 0.15 eV/Å. A learned potential proposes how the ions follow a strain or a field, and directions in which it slides are pinned. That can leave one cell's modulus a fifth too high. The moduli are Voigt's averages, an upper bound. Neighbours are counted within 1.32 times the cation's usual distance to its three nearest anions, and their means are over the cations. The mean bond length averages each kind of bond's median. The formation energy is from the elements' crystals and molecules, whose runs had their own cutoff and k-meshes, with no correction. ε∞ and the Born charges are plain r²SCAN's. ε∞ and the Born charges are from our DFT code, by perturbation theory on a 3×3×3 mesh, and the ions' part of κ from its r²SCAN+rVV10 forces at one k-point. For the charges and the ions' part, our DFT code first relaxed each cell's atoms and volume again, in r²SCAN+rVV10. ε∞, the other values and any relaxed structure shown are of the cells as VASP had relaxed them. The spectrum is VASP's r²SCAN+U, with a U of 3 eV on La's 4f shell, in Dudarev's form. It is of independent electrons on a 2×2×2 mesh, with the empty bands raised by HSE06's shift from r²SCAN+U's levels. Tauc's line is fitted where α is 30,000 to 200,000 per cm, and no gap is given where it ends well below the cells' lowest transitions. The index is at 633 nm, from our DFT code's ε∞, with that spectrum's dispersion.", "check_against_measurements": {"summary": "Against measurements on dense films and bulk glasses of oxides and oxynitrides, this method's mean error, and its root-mean-square error in a change, were: density 1% low and 5% (45 cases); Young's modulus 18% low and 21% (29 cases); index 1% high and 3% (34 cases); dielectric constant κ 3% low and 37% (76 cases); Tauc gap 13% low and 23% (31 cases, and 1 with no value). Over amorphous materials of all sorts, they were 1% high and 2% for 50 bond lengths, and 1% high and 13% for 53 coordination numbers. No formation energy or thermal conductivity was compared. Those cases had ε∞, the Born charges and the forces from VASP, so the index and κ with our DFT code's haven't been compared with measurements. Those cases had no U on La, so the Tauc gap and the index with it haven't been compared with measurements.", "properties": {"density": {"bar": "met", "least_change_taken_as_resolved": "12%"}, "Young's modulus": {"bar": "missed, with an error in a change of 21% (23% among films), against a bar of 11% and 64% for predicting no change", "least_change_taken_as_resolved": "26%"}, "refractive index": {"bar": "missed, with an error in a change of 4.1% among films, against a bar of 3.5% and 19% for predicting no change", "least_change_taken_as_resolved": "7%"}, "dielectric constant κ": {"bar": "missed, with an error in a change of 37% (45% among films), against a bar of 15% and 90% for predicting no change", "least_change_taken_as_resolved": "57%"}, "Tauc gap": {"bar": "missed, with an error in a change of 23%, against a bar of 9% and 39% for predicting no change", "least_change_taken_as_resolved": "26%"}, "mean bond length": {"bar": "missed, with an error in a change of 2.7% among films, against a bar of 2% and 22% for predicting no change", "least_change_taken_as_resolved": "4%"}, "mean coordination number": {"bar": "missed, with an error in a change of 13% (15% among films), against a bar of 10% and 69% for predicting no change", "least_change_taken_as_resolved": "17%"}}}, "known_limit": "In the comparison with measurements, five of nine films with much La or Zr had a calculated κ of 1.6 to 1.8 times the measured one, though two of LaLuO₃ had a third too little. So a rise in κ that comes from adding either may not be real.", "atoms_in_the_cell": {"Bi": 22, "La": 18, "O": 60}, "density_g_per_cm3": 7.057, "youngs_modulus_gpa": null, "mean_coordination": 5.425, "mean_bond_length_angstrom": 2.354, "formation_energy_ev_per_atom": -2.346, "static_dielectric_constant": 21.553, "refractive_index": 2.188, "tauc_gap_ev": 3.212, "bulk_modulus_gpa": null, "shear_modulus_gpa": null, "electronic_dielectric_constant": 4.504, "hse06_gap_between_levels_at_gamma_ev": 3.133, "failures": [], "structure_from_the_learned_potential": {"cubic_cell_side_angstrom": 12.492, "positions_angstrom": {"Bi": [[1.244, 9.92, 9.514], [10.442, 10.117, 8.501], [7.061, 6.273, 10.352], [2.683, 4.789, 4.522], [7.849, 4.912, 2.897], [9.49, 3.343, 8.824], [2.27, 1.659, 10.363], [7.588, 12.439, 7.607], [5.754, 8.822, 7.504], [5.989, 11.714, 4.329], [4.211, 1.056, 7.53], [12.028, 0.72, 0.959], [11.772, 2.632, 4.369], [4.892, 11.532, 10.242], [2.291, 7.136, 2.051], [0.482, 10.166, 2.257], [9.118, 8.011, 2.359], [0.345, 5.251, 11.052], [8.529, 1.375, 1.883], [3.235, 11.974, 0.788], [11.346, 8.508, 12.102], [5.787, 4.937, 7.166]], "La": [[2.296, 1.082, 3.981], [2.144, 7.189, 7.316], [1.825, 3.673, 1.182], [9.716, 4.692, 12.387], [3.538, 5.129, 9.907], [5.333, 6.017, 0.873], [11.008, 6.614, 8.543], [8.399, 6.908, 6.028], [10.597, 11.632, 4.631], [8.623, 2.407, 5.371], [12.167, 7.274, 4.382], [2.482, 10.063, 5.228], [0.398, 3.769, 7.475], [5.23, 7.804, 4.176], [3.233, 8.318, 11.572], [0.632, 12.39, 7.277], [5.166, 2.317, 1.992], [6.11, 2.557, 10.951]], "O": [[7.777, 2.015, 7.536], [1.557, 9.878, 7.404], [9.182, 3.325, 1.736], [2.96, 7.596, 9.418], [2.712, 12.466, 6.096], [2.991, 1.549, 1.193], [3.879, 6.074, 3.016], [4.104, 8.136, 1.315], [7.479, 5.701, 12.388], [1.373, 3.117, 5.372], [11.352, 8.088, 1.718], [12.325, 11.452, 9.298], [10.887, 2.854, 6.395], [4.888, 3.832, 0.162], [9.489, 5.973, 2.047], [5.739, 12.181, 6.477], [1.986, 11.363, 3.172], [3.33, 12.183, 8.918], [9.645, 8.271, 7.629], [10.725, 6.68, 11.269], [1.243, 1.859, 8.49], [3.249, 10.646, 11.387], [1.327, 5.41, 8.773], [6.424, 6.865, 7.97], [0.494, 1.864, 2.384], [3.788, 5.329, 7.504], [1.111, 11.991, 0.355], [11.111, 11.045, 6.79], [1.913, 7.783, 4.825], [8.466, 3.505, 10.664], [5.17, 6.89, 11.161], [9.058, 5.254, 7.99], [12.351, 9.738, 4.219], [7.219, 1.981, 3.408], [10.053, 1.329, 3.799], [12.264, 6.342, 6.521], [4.104, 8.338, 6.408], [1.896, 3.649, 11.154], [4.604, 0.532, 3.529], [11.95, 8.712, 9.192], [11.399, 11.628, 2.214], [11.373, 4.339, 9.621], [5.919, 4.646, 9.679], [9.771, 7.886, 4.317], [6.085, 5.961, 5.35], [12.424, 0.655, 5.064], [0.879, 8.287, 11.936], [5.899, 0.675, 9.05], [8.531, 12.445, 5.683], [6.915, 1.682, 0.512], [3.285, 3.276, 3.231], [7.093, 7.093, 2.883], [8.766, 4.785, 4.725], [6.907, 8.763, 5.794], [4.55, 0.529, 11.643], [3.899, 2.654, 9.528], [2.603, 5.897, 0.332], [12.08, 4.131, 0.218], [4.651, 10.135, 4.265], [1.142, 5.305, 3.143]]}}, "structure_relaxed_by_dft": {"cubic_cell_side_angstrom": 12.377, "positions_angstrom": {"Bi": [[1.251, 9.845, 9.444], [10.307, 9.996, 8.493], [7.093, 6.175, 10.183], [2.627, 4.861, 4.506], [7.834, 4.805, 2.845], [9.446, 3.163, 8.785], [2.288, 1.595, 10.309], [7.537, 12.261, 7.593], [5.649, 8.721, 7.438], [5.997, 11.559, 4.341], [4.161, 1.009, 7.445], [11.904, 0.863, 0.892], [11.66, 2.669, 4.309], [4.843, 11.396, 10.194], [2.255, 7.142, 2.006], [0.414, 10.149, 2.109], [8.99, 7.944, 2.246], [0.385, 5.243, 10.979], [8.473, 1.299, 1.945], [3.218, 11.849, 0.892], [11.232, 8.485, 11.899], [5.707, 4.807, 7.07]], "La": [[2.28, 1.134, 3.973], [2.065, 7.163, 7.231], [1.935, 3.696, 1.171], [9.702, 4.578, 12.255], [3.544, 5.08, 9.814], [5.345, 5.99, 0.829], [10.888, 6.479, 8.453], [8.295, 6.845, 5.95], [10.465, 11.516, 4.563], [8.549, 2.426, 5.414], [11.989, 7.213, 4.252], [2.414, 9.991, 5.104], [0.43, 3.709, 7.439], [5.155, 7.734, 4.079], [3.26, 8.247, 11.467], [0.553, 12.274, 7.205], [5.173, 2.338, 2.098], [6.063, 2.499, 10.892]], "O": [[7.729, 1.989, 7.566], [1.461, 9.776, 7.297], [9.173, 3.243, 1.723], [2.961, 7.639, 9.28], [2.647, 12.329, 6.061], [3.005, 1.54, 1.332], [3.824, 5.993, 2.927], [4.129, 8.126, 1.348], [7.473, 5.595, 12.259], [1.341, 3.129, 5.33], [11.234, 8.089, 1.657], [12.106, 11.331, 9.255], [10.806, 2.789, 6.423], [4.81, 3.798, 0.215], [9.476, 5.907, 2.017], [5.666, 11.908, 6.489], [1.978, 11.324, 3.042], [3.264, 12.043, 8.868], [9.497, 8.13, 7.611], [10.629, 6.607, 11.161], [1.257, 1.797, 8.413], [3.188, 10.55, 11.347], [1.243, 5.438, 8.731], [6.359, 6.74, 7.865], [0.475, 1.952, 2.39], [3.692, 5.227, 7.427], [1.104, 11.972, 0.337], [10.897, 10.933, 6.734], [1.909, 7.686, 4.644], [8.394, 3.368, 10.613], [5.196, 6.86, 10.997], [8.924, 5.065, 7.951], [12.247, 9.695, 4.125], [7.189, 2.059, 3.455], [9.934, 1.348, 3.811], [12.121, 6.273, 6.389], [4.012, 8.243, 6.294], [1.944, 3.647, 11.027], [4.614, 0.583, 3.659], [11.853, 8.572, 9.148], [11.207, 11.612, 2.115], [11.277, 4.28, 9.614], [5.906, 4.554, 9.557], [9.625, 7.89, 4.234], [6.039, 5.836, 5.235], [12.304, 0.659, 4.989], [0.904, 8.306, 11.835], [5.862, 0.616, 8.982], [8.348, 12.333, 5.604], [6.826, 1.614, 0.576], [3.311, 3.292, 3.303], [6.999, 6.997, 2.752], [8.776, 4.741, 4.687], [6.825, 8.706, 5.711], [4.451, 0.565, 11.533], [3.894, 2.598, 9.403], [2.639, 5.93, 0.231], [12.041, 3.989, 0.205], [4.573, 10.04, 4.166], [1.1, 5.301, 3.05]]}}, "notes_on_the_results": {"why_null": "Values of youngs_modulus_gpa, bulk_modulus_gpa and shear_modulus_gpa that aren't known to be sound are left out."}, "run_times": ["r²SCAN response to a field in our DFT code, 8 runs (100 atoms): 41 to 66 s each on one H100.", "r²SCAN+rVV10 relaxation in our DFT code, 4 runs (100 atoms): 102 to 308 s each on 8 vCPUs (AMD EPYC, Intel Xeon).", "r²SCAN+rVV10 force constants in our DFT code, along moves proposed by the learned potential PET-MAD-S 1.6, 4 runs (100 atoms): 169 to 992 s each on 8 vCPUs (AMD EPYC, Intel Xeon)."]}